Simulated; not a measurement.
{"material": "amorphous Si₆₉Al₃₁ oxynitride with 17% N", "family": "silicate glasses and oxynitrides", "design": {"base": "Si", "second": "Al", "second_percent": 31, "third": null, "third_percent": 0, "fourth": null, "fourth_percent": 0, "nitrogen": 17}, "nominal_atomic_percent": {"Al": 11.48, "N": 10.7, "O": 52.26, "Si": 25.55}, "method": "One cell of this glass, which learned potentials quenched from the melt and DFT then relaxed. One cell's values scatter about the glass's. Springs kept the hot anions from pairing. So fast a quench leaves more disorder than a real glass has, and the composition may really crystallise or unmix. VASP then calculated the cells in r²SCAN+rVV10 at one k-point, without spin. A cell counts as relaxed if no force is over 0.15 eV/Å. A learned potential proposes how the ions follow a strain or a field, and directions in which it slides are pinned. That can leave one cell's modulus a fifth too high. The moduli are Voigt's averages, an upper bound. Neighbours are counted within 1.32 times the cation's usual distance to its three nearest anions, and their means are over the cations. The mean bond length averages each kind of bond's median. The formation energy is from the elements' crystals and molecules, whose runs had their own cutoff and k-meshes, with no correction. The electrons' responses are plain r²SCAN's. The spectrum is of independent electrons on a finer mesh, with the empty bands raised by HSE06's shift. Tauc's line is fitted where α is 30,000 to 200,000 per cm, and no gap is given where it ends well below the cells' lowest transitions. The index is at 633 nm, from ε∞ in a finite field, with that spectrum's dispersion.", "check_against_measurements": {"summary": "Against measurements on dense films and bulk glasses of oxides and oxynitrides, this method's mean error, and its root-mean-square error in a change, were: density 1% low and 5% (45 cases); Young's modulus 18% low and 21% (29 cases); index 1% high and 3% (34 cases); dielectric constant κ 3% low and 37% (76 cases); Tauc gap 13% low and 23% (31 cases, and 1 with no value). Over amorphous materials of all sorts, they were 1% high and 2% for 50 bond lengths, and 1% high and 13% for 53 coordination numbers. No formation energy or thermal conductivity was compared.", "properties": {"density": {"bar": "met", "least_change_taken_as_resolved": "12%"}, "Young's modulus": {"bar": "missed, with an error in a change of 21% (23% among films), against a bar of 11% and 64% for predicting no change", "least_change_taken_as_resolved": "26%"}, "refractive index": {"bar": "missed, with an error in a change of 4.1% among films, against a bar of 3.5% and 19% for predicting no change", "least_change_taken_as_resolved": "7%"}, "dielectric constant κ": {"bar": "missed, with an error in a change of 37% (45% among films), against a bar of 15% and 90% for predicting no change", "least_change_taken_as_resolved": "57%"}, "Tauc gap": {"bar": "missed, with an error in a change of 23%, against a bar of 9% and 39% for predicting no change", "least_change_taken_as_resolved": "26%"}, "mean bond length": {"bar": "missed, with an error in a change of 2.7% among films, against a bar of 2% and 22% for predicting no change", "least_change_taken_as_resolved": "4%"}, "mean coordination number": {"bar": "missed, with an error in a change of 13% (15% among films), against a bar of 10% and 69% for predicting no change", "least_change_taken_as_resolved": "17%"}}}, "atoms_in_the_cell": {"Al": 11, "N": 11, "O": 52, "Si": 26}, "density_g_per_cm3": 2.69, "youngs_modulus_gpa": 118.653, "mean_coordination": 4.162, "mean_bond_length_angstrom": 1.713, "formation_energy_ev_per_atom": -2.629, "bulk_modulus_gpa": 66.332, "shear_modulus_gpa": 49.362, "failures": [], "structure_from_the_learned_potential": {"cubic_cell_side_angstrom": 10.79, "positions_angstrom": {"Al": [[1.439, 0.162, 2.698], [7.842, 4.159, 4.276], [1.608, 4.919, 6.266], [6.186, 0.558, 5.152], [7.119, 3.018, 7.331], [1.856, 2.307, 6.581], [6.498, 0.444, 8.038], [3.302, 6.64, 7.586], [9.439, 7.291, 4.831], [8.029, 5.485, 6.819], [10.164, 3.26, 6.103]], "N": [[9.311, 2.87, 4.249], [2.391, 1.066, 3.976], [4.394, 5.205, 7.075], [1.151, 3.3, 2.734], [9.033, 8.323, 3.277], [10.362, 0.302, 3.077], [6.552, 6.674, 6.229], [3.345, 2.655, 7.871], [9.149, 8.349, 6.44], [2.36, 0.421, 1.128], [4.368, 4.759, 9.724]], "O": [[2.222, 5.253, 8.079], [4.103, 9.499, 10.72], [0.329, 7.155, 4.391], [7.918, 10.301, 7.78], [6.562, 6.158, 10.308], [6.581, 1.503, 6.581], [2.5, 0.519, 9.265], [9.235, 6.205, 7.863], [2.332, 9.355, 5.092], [8.763, 0.227, 5.304], [8.631, 5.65, 5.052], [9.04, 6.427, 0.446], [9.914, 9.195, 0.861], [3.981, 3.251, 3.077], [4.473, 8.037, 5.448], [2.473, 3.417, 5.256], [6.395, 7.838, 3.674], [4.748, 1.36, 10.652], [8.01, 8.007, 9.295], [1.191, 2.434, 10.694], [6.639, 4.164, 3.048], [6.798, 4.48, 8.3], [4.784, 5.383, 4.388], [3.399, 6.976, 0.259], [3.342, 7.987, 8.626], [2.565, 0.634, 6.687], [10.713, 4.466, 0.507], [0.257, 4.594, 5.035], [4.765, 5.319, 1.668], [0.913, 9.091, 2.672], [6.868, 1.801, 9.08], [4.821, 0.102, 8.105], [0.149, 1.625, 5.66], [8.728, 3.626, 6.982], [9.655, 4.989, 2.727], [6.559, 1.395, 3.707], [7.056, 1.335, 1.026], [2.328, 6.737, 6.048], [6.447, 3.595, 0.008], [0.606, 6.663, 1.764], [4.581, 0.028, 5.17], [6.631, 4.087, 5.78], [2.694, 7.333, 3.45], [10.413, 8.507, 8.955], [7.385, 10.096, 2.56], [4.934, 0.066, 2.064], [2.491, 4.533, 0.783], [0.749, 3.535, 7.166], [6.773, 9.525, 5.595], [1.575, 8.709, 10.56], [0.162, 0.1, 10.128], [7.142, 8.016, 1.132]], "Si": [[5.073, 4.508, 3.028], [1.121, 7.48, 3.051], [3.599, 4.262, 8.256], [9.837, 1.161, 4.464], [2.57, 2.765, 3.722], [3.51, 1.003, 8.115], [5.502, 5.351, 5.864], [3.111, 8.315, 10.19], [3.019, 0.046, 5.173], [6.095, 7.97, 5.276], [7.724, 7.197, 10.665], [6.255, 2.019, 10.597], [1.527, 0.88, 10.502], [4.005, 0.125, 0.734], [10.566, 3.931, 3.598], [1.212, 3.622, 0.981], [0.081, 9.273, 10.303], [2.944, 7.845, 4.974], [7.459, 8.49, 2.639], [9.191, 7.791, 8.13], [10.144, 5.714, 1.329], [10.027, 9.487, 2.491], [6.454, 0.589, 2.332], [8.32, 9.789, 6.312], [3.756, 5.423, 0.411], [6.082, 4.763, 9.733]]}}, "structure_relaxed_by_dft": {"cubic_cell_side_angstrom": 10.752, "positions_angstrom": {"Al": [[1.431, 0.151, 2.688], [7.81, 4.136, 4.28], [1.609, 4.886, 6.255], [6.189, 0.549, 5.127], [7.089, 2.991, 7.33], [1.844, 2.273, 6.548], [6.484, 0.425, 8.01], [3.273, 6.624, 7.549], [9.414, 7.246, 4.815], [7.99, 5.445, 6.82], [10.131, 3.24, 6.094]], "N": [[9.276, 2.859, 4.236], [2.385, 1.059, 3.958], [4.354, 5.188, 7.05], [1.145, 3.293, 2.721], [9.0, 8.268, 3.261], [10.323, 0.296, 3.061], [6.529, 6.642, 6.228], [3.332, 2.632, 7.837], [9.137, 8.312, 6.412], [2.351, 0.433, 1.124], [4.356, 4.721, 9.706]], "O": [[2.201, 5.238, 8.069], [4.105, 9.483, 10.681], [0.342, 7.117, 4.357], [7.928, 10.277, 7.765], [6.506, 6.17, 10.268], [6.554, 1.489, 6.561], [2.484, 0.492, 9.222], [9.202, 6.166, 7.858], [2.32, 9.309, 5.049], [8.716, 0.229, 5.275], [8.607, 5.618, 5.052], [8.983, 6.417, 0.439], [9.863, 9.161, 0.85], [3.977, 3.235, 3.048], [4.439, 7.982, 5.46], [2.48, 3.403, 5.239], [6.347, 7.816, 3.676], [4.731, 1.388, 10.622], [7.971, 7.998, 9.249], [1.213, 2.443, 10.625], [6.629, 4.162, 3.033], [6.772, 4.474, 8.27], [4.756, 5.362, 4.378], [3.396, 6.97, 0.25], [3.332, 7.981, 8.578], [2.57, 0.609, 6.652], [10.637, 4.432, 0.493], [0.264, 4.57, 5.026], [4.751, 5.32, 1.666], [0.914, 9.055, 2.646], [6.833, 1.814, 9.031], [4.811, 0.075, 8.085], [0.158, 1.607, 5.641], [8.696, 3.597, 6.969], [9.616, 4.988, 2.722], [6.546, 1.426, 3.695], [7.057, 1.303, 1.002], [2.292, 6.692, 6.015], [6.465, 3.599, 0.023], [0.602, 6.639, 1.721], [4.587, 0.005, 5.124], [6.605, 4.064, 5.768], [2.701, 7.288, 3.41], [10.38, 8.478, 8.917], [7.37, 10.07, 2.6], [4.926, 0.074, 2.065], [2.455, 4.557, 0.788], [0.754, 3.505, 7.153], [6.752, 9.486, 5.603], [1.573, 8.702, 10.522], [0.141, 0.118, 10.09], [7.097, 8.026, 1.127]], "Si": [[5.061, 4.498, 3.015], [1.126, 7.445, 3.011], [3.577, 4.24, 8.24], [9.801, 1.159, 4.441], [2.565, 2.752, 3.703], [3.502, 0.984, 8.085], [5.474, 5.327, 5.854], [3.106, 8.307, 10.146], [3.023, 0.033, 5.138], [6.065, 7.937, 5.284], [7.674, 7.201, 10.624], [6.249, 2.027, 10.562], [1.52, 0.881, 10.457], [3.993, 0.144, 0.738], [10.525, 3.925, 3.587], [1.198, 3.617, 0.966], [0.074, 9.251, 10.263], [2.924, 7.794, 4.944], [7.422, 8.458, 2.647], [9.163, 7.757, 8.095], [10.088, 5.694, 1.31], [9.978, 9.448, 2.479], [6.446, 0.599, 2.328], [8.312, 9.752, 6.296], [3.741, 5.415, 0.411], [6.064, 4.758, 9.707]]}}, "run_times": ["melt and quench on the learned potential PET-MAD-S 1.6 (with VASP's single points, to correct its pressure), 6 runs (97 to 100 atoms): 5,486 to 7,008 s each on 4 vCPUs (AMD EPYC).", "r²SCAN+rVV10 relaxation in VASP, 6 runs (97 to 100 atoms): 243 to 354 s each on 16 vCPUs (AMD EPYC, Intel Xeon).", "r²SCAN response to a field in VASP, 4 runs (100 atoms): 485 to 1,209 s each on 16 vCPUs (AMD EPYC, Intel Xeon).", "r²SCAN+rVV10 force constants in VASP, 4 runs (100 atoms): 512 to 665 s each on 16 vCPUs (AMD EPYC).", "r²SCAN+rVV10 elastic constants in VASP, 6 runs (97 to 100 atoms): 526 to 1,082 s each on 16 vCPUs (AMD EPYC, Intel Xeon).", "HSE06 levels in VASP, 4 runs (100 atoms): 117 to 153 s each on 16 vCPUs (AMD EPYC).", "r²SCAN optical spectrum in VASP, 4 runs (100 atoms): 349 to 1,001 s each on 16 vCPUs (AMD EPYC, Intel Xeon).", "r²SCAN response to a field in VASP (again, by damped steps, as the Born charges had missed their sum rule) (100 atoms): 1,673 s on 16 vCPUs (AMD EPYC)."]}